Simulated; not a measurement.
{"formula": "ZrCu2", "space_group": "Cmcm", "property": "orbital make-up of the electronic states", "method": {"name": "r²SCAN, with Löwdin's projections of the states", "program": "our DFT code", "known_error": "In our tests on 61 crystals, our DFT code and VASP agreed within 0.05 eV on a centre and 1 point on a share nine times in ten, but another choice of orbitals often changes a share by 10 to 60% of itself, and typically moves a centre by 0.1 eV, or by 0.3 for an early metal's d and 0.7 for a metal's p."}, "notes": ["Our DFT code projects the states on free atoms' orbitals, made orthogonal by Löwdin's method, and our own script averages over energy, so counts and shares are approximate.", "A shell's centre is the mean energy of the middle 80% of its filled states, over all its element's atoms, and its marks are the means around their 10% and 90% points. Its count includes its share of the bonds, so a formally empty shell has one too.", "Energies are from the Fermi level, and states are counted down to −12 eV, or −17 for Zr 4d. A shell may have gaps between its marks, so its centre is a mean and needn't be a level. Weight in a distant band can pull a mark far out, and the centre too.", "Densities of states are of both spins, and are converged to about 5%, except beside narrow peaks and in dips. Those at the Fermi level are averaged over about 0.1 eV, so beside a steep edge they take in its tail.", "The rest of the states lies in shells that aren't named, such as most elements' outer s, or in no orbital, as between the atoms. Most metals' empty p shells aren't projected on, so their neighbours' counts and shares take in part of that weight."], "caution": "The crystal's structure or ground state is in some doubt; see the notes after the results.", "structure": {"cell": {"a": 8.466, "b": 4.687, "c": 4.593}, "sites": [["Zr", "4c", 0, 0.2308, 0.25], ["Cu", "8g", 0.1815, 0.7077, 0.25]], "relaxed_in": "r²SCAN", "starting_structure": "a calculated one from the Materials Project"}, "values": {"filled_shells": {"Zr 4d": {"electrons_per_atom": 3.4, "centre_eV": -2.45, "lower_mark_eV": -5.1, "upper_mark_eV": -0.3}, "Cu 3d": {"electrons_per_atom": 9.7, "centre_eV": -3.63, "lower_mark_eV": -4.6, "upper_mark_eV": -2.7}}, "states_at_the_fermi_level_per_eV_per_atom": 0.28, "mean_states_per_eV_per_atom_in_ranges_from_the_fermi_level": {"−1.5 to 0 eV": 0.45, "−0.3 to 0 eV": 0.45, "0 to 0.3 eV": 0.35, "0 to 1.5 eV": 0.72}, "shares_at_the_fermi_level_percent": {"Zr 4d": 72, "Cu 3d": 13, "the rest": 15}, "states_at_the_fermi_level_per_eV_per_atom_of_its_element": {"Zr 4d": 0.61, "Cu 3d": 0.054}}, "ground_state": {"method": "r²SCAN", "program": "our DFT code", "energy_above_hull_meV_per_atom": 66, "magnetic_order": "none"}, "notes_on_the_results": {"notes": ["Within 1.5 eV of the Fermi level the density of states, per eV and atom and averaged over about 0.1 eV, is highest (1.33) at +1.10 eV. It stays above half of that from +0.78 to +1.48 eV. Within 1.5 eV of the Fermi level it is lowest (0.26) at −0.05 eV.", "The remaining notes are on the crystal's structure and ground state.", "Another structure of this formula, one from Alexandria in space group P6/mmm, lies 43 meV per atom below the crystal."]}, "run_times": {"this_property": ["Our DFT code, r²SCAN single point with density of states (6 atoms, 648 k-points, 3,584-point k-mesh for the density of states): 22 s on 16 vCPUs (Intel Xeon)."]}}